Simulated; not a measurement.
{"formula": "Zr2CuSi4", "space_group": "Cmcm", "property": "surface energy and work function", "of": {"face": "(0 0 1)", "termination": "Zr2CuSi4, with Zr2CuSi4 at 1.84 Å beneath it as cut"}, "method": {"name": "r²SCAN on a slab", "program": "dft", "known_error": "In our r²SCAN tests, work functions were 0.2 eV too low on average and up to 0.7 (37 faces of 16 crystals), and five elements' mean surface energies within 21% of measurement; compounds' are untested."}, "notes": ["The surface stress is rough: in our test on one face of a metal, it went from 0.8 to 1.9 N/m with the mesh and the thickness.", "The cut breaks 19.7 Zr–Si (2.72 to 2.84 Å), 8.2 Si–Si (2.40 to 2.61 Å), 3.3 Cu–Cu (2.61 Å), 3.3 Cu–Si (2.38 Å), 3.3 Zr–Cu (3.03 Å) and 1.6 Zr–Zr (3.61 Å) bonds per nm², for the two new faces together.", "The slab is bare and stoichiometric. A learned potential (PET-OMat) chose its cut and starting positions, from which r²SCAN relaxed it. A reconstruction may have been missed, and no other thickness was tried."], "structure": {"cell": {"a": 3.692, "b": 32.987, "c": 3.678}, "sites": [["Zr", "4c", 0, 0.047, 0.25], ["Zr", "4c", 0, 0.3232, 0.25], ["Cu", "4c", 0, 0.75, 0.25], ["Si", "4c", 0, 0.2043, 0.25], ["Si", "4c", 0, 0.4765, 0.25], ["Si", "4c", 0, 0.6125, 0.25], ["Si", "4c", 0, 0.8872, 0.25]], "relaxed_in": "r²SCAN", "starting_structure": "a calculated one from the Materials Project", "slab": {"atoms": 42, "thickness_A": 11.0, "surface_cell": {"a": 3.69, "b": 16.6, "gamma": 83.6}}}, "values": {"surface_energy_J_per_m2": 1.83, "work_function_eV": 4.37, "tensile_surface_stress_averaged_over_directions_N_per_m": 1.2, "outer_atoms_move_out_from_slab_middle_A": {"Zr": -0.08, "Cu": -0.06, "Si": {"least": -0.19, "greatest": 0.1}}}, "ground_state": {"method": "r²SCAN", "program": "dft", "energy_above_hull_meV_per_atom": 6, "magnetic_order": "none"}, "run_times": {"this_property": ["The learned potential PET-OMat, first guess at the structure, which DFT may not use (14 atoms): 9 s on 4 vCPUs (AMD EPYC).", "The learned potential PET-OMat, screening and relaxations of candidate slabs, 3 runs (at most 112 atoms): from 54 s (1 face) to 3.3 min (15 faces) on 16 vCPUs, summing to 5.5 min.", "r²SCAN relaxation in a fixed cell, 3 runs (cell with vacuum): from 14 s (14 atoms, 100 k-points, 5 steps) to 72 s (42 atoms, 30 k-points, 6 steps) on 16 vCPUs (AMD EPYC), summing to 2.5 min.", "r²SCAN single point, 6 runs: from 15 s (14 atoms, 225 k-points, cell with vacuum) to 64 s (42 atoms, 60 k-points, cell with vacuum) on 16 vCPUs (AMD EPYC), summing to 3.5 min.", "Together these used 3.1 vCPU-hours.", "These runs were for 3 cuts of its faces together."]}}